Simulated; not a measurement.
{"formula": "Pd4PtAu3", "space_group": "I4/mmm", "property": "relaxed structure and formation energy", "method": {"name": "r²SCAN", "program": "our DFT code", "known_error": "On alloys and other crystals with few anions or none in our tests, it missed measured formation enthalpies by 0.05 eV per atom and volumes by 1.5% on average. Its competing phases and elements may have used any of our builds. Put on one zero, their energies agreed within 0.13 meV per atom in nine of ten, but about one magnetic run in fifty ended in another state."}, "notes": ["A learned potential took the relaxation's first steps, and DFT finished it. No distortion of lower symmetry was looked for, except any that an order of spins or orbitals brings, so the crystal may be unstable against one.", "The values with spin–orbit coupling rest on a further run, with no atom moved and the spins started along c. All the others leave it out. In our tests on six compounds, our DFT code and VASP differed by 0.01 eV per atom on average in the coupling's effect on the formation energy.", "The hull is built from a list of measured and predicted phases of these elements, in the same method. Most of those were relaxed by a learned potential and then loosely by DFT, which in a few left the potential's cell as it was.", "In our tests the cohesive energies of 22 transition metals missed by 0.4 eV per atom on average, and a compound carries its elements' errors in proportion.", "The states at the Fermi level are averaged over about 0.1 eV.", "A label such as Au1 counts that element's sites, in the structure's order.", "The formation energy is relative to fcc Pd (ferromagnetic in r²SCAN, unlike the real metal; the moments lower that metal by about 10 meV per Pd atom), fcc Pt and fcc Au.", "Our list of phases has no other structure of this formula, so none was compared.", "The magnetic orders were compared without spin–orbit coupling, which is strong on Pt, and can change which is lowest."], "caution": "Some of these results are doubtful; see the notes after them.", "structure": {"cell": {"a": 4.002, "c": 15.883}, "sites": [["Pd", "8g", 0, 0.5, 0.1228], ["Pt", "2a", 0, 0, 0], ["Au", "2b", 0, 0, 0.5], ["Au", "4e", 0, 0, 0.2498]], "relaxed_in": "r²SCAN", "before_relaxation": {"source": "a calculated one from the Alexandria database", "space_group": "I4/mmm", "cell": {"a": 4.028, "c": 16.126}, "sites": [["Pd", "8g", 0, 0.5, 0.1227], ["Pt", "2a", 0, 0, 0], ["Au", "2b", 0, 0, 0.5], ["Au", "4e", 0, 0, 0.2499]]}}, "values": {"formation_energy_eV_per_atom": -0.059, "energy_above_hull_meV_per_atom": 34, "cohesive_energy_eV_per_atom": 4.1, "band_gap_eV": 0.0, "states_at_fermi_level_per_eV_per_atom": 0.69, "unenhanced_sommerfeld_coefficient_mJ_per_K2_per_mol_of_atoms": 1.63, "density_g_per_cm3": 15.82, "volume_Å3_per_atom": 15.9, "magnetic_order": "ferromagnetic", "kind_of_order_is_decided_in_this_method": false, "net_moment_μB_per_formula_unit": 1.18, "formation_energy_with_spin_orbit_eV_per_atom": -0.07, "band_gap_with_spin_orbit_eV": 0.0, "states_at_fermi_level_with_spin_orbit_per_eV_per_atom": 0.94, "dimensions_of_bonding": 3, "is_polar": false, "nearest_neighbours_Å": {"Pd–Au": 2.79, "Pd–Pt": 2.79, "Au–Au": 2.83}, "neighbours": {"Pd": "2 Pt at 2.79 Å, 6 Au (2 at 2.79, 2 at 2.84 and 2 at 2.85 Å) and 4 Pd at 2.83 Å [cuboctahedron]", "Pt": "8 Pd at 2.79 Å and 4 Au at 2.83 Å [cuboctahedron]", "Au1": "8 Pd at 2.79 Å and 4 Pt at 2.83 Å [cuboctahedron]", "Au2": "4 Au at 2.83 Å and 8 Pd (4 at 2.84 and 4 at 2.85 Å) [cuboctahedron]"}, "lowest_mixture_of_other_formulas": [{"formula": "PdAu", "space_group": "I4_1/amd", "share_of_atoms": 0.75, "formation_energy_eV_per_atom": -0.111, "structure_is_from": "our own calculations"}, {"formula": "PdPt", "space_group": "R-3m", "share_of_atoms": 0.25, "formation_energy_eV_per_atom": -0.04, "structure_is_from": "the Materials Project"}], "energy_above_that_mixture_meV_per_atom": 34}, "notes_on_the_results": {"notes": ["The magnetic order is undecided, since the lowest states are too close to rank with confidence. DFT often gives a metal weak moments that the real one lacks, so this one's may not be real.", "Spin–orbit coupling's change in the states at the Fermi level is so large that it may come from a sharp peak in the density of states, and is then unreliable.", "Spin–orbit coupling takes its largest spin moment from 0.33 to 0.15 μB."]}, "run_times": {"relaxation_and_ground_state": ["The learned potential PET-MAD, first guess at the structure, which DFT may not use (8 atoms): 14 s on 4 vCPUs (AMD EPYC).", "Our DFT code, r²SCAN single point, 13 runs (8 atoms): from 7 s (64 k-points, spin-polarised) to 40 s (784 k-points, spin-polarised) on 4 vCPUs (AMD EPYC), summing to 4.0 min.", "Our DFT code, r²SCAN single point, 3 runs (16 atoms, spin-polarised): from 12 s (196 k-points, light settings) to 25 s (392 k-points) on 16 vCPUs (AMD EPYC), summing to 51 s.", "Our DFT code, r²SCAN relaxation, 3 runs (spin-polarised): from 16 s (8 atoms, 400 k-points, 6 steps) to 44 s (16 atoms, 392 k-points, 5 steps) on 16 vCPUs (AMD EPYC), summing to 76 s.", "Our DFT code, r²SCAN single point, 4 runs (16 atoms, 200 k-points, spin-polarised, light settings): 44 to 62 s each on 16 vCPUs (AMD EPYC), summing to 3.5 min.", "Our DFT code, r²SCAN single point with band energies (8 atoms, 784 k-points, bands at 172 k-points, spin-polarised): 19 s on 16 vCPUs (AMD EPYC).", "Our DFT code, r²SCAN single point with density of states (8 atoms, 147 k-points, 1,176-point k-mesh for the density of states, spin-polarised): 13 s on 16 vCPUs (AMD EPYC).", "Our DFT code, r²SCAN+SOC single point with density of states (8 atoms, 147 k-points, 1,176-point k-mesh for the density of states): 30 s on 16 vCPUs (AMD EPYC).", "Together these used 2.1 vCPU-hours."]}}